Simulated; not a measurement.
{"formula": "HfFe2Al5", "space_group": "I4/mmm", "property": "orbital make-up of the electronic states", "method": {"name": "r²SCAN, with Löwdin's projections of the states", "program": "our DFT code", "known_error": "In our tests on 61 crystals, our DFT code and VASP agreed within 0.05 eV on a centre and 1 point on a share nine times in ten, but another choice of orbitals often changes a share by 10 to 60% of itself, and typically moves a centre by 0.1 eV, or by 0.3 for an early metal's d and 0.7 for a metal's p."}, "notes": ["Our DFT code projects the states on free atoms' orbitals, made orthogonal by Löwdin's method, and our own script averages over energy, so counts and shares are approximate.", "A shell's centre is the mean energy of the middle 80% of its filled states, over all its element's atoms, and its marks are the means around their 10% and 90% points. Its count includes its share of the bonds, so a formally empty shell has one too.", "Energies are from the Fermi level, and states are counted down to −12 eV, or −17 for Hf 5d and Al 3p. A shell may have gaps between its marks, so its centre is a mean and needn't be a level. Weight in a distant band can pull a mark far out, and the centre too.", "Densities of states are of both spins, and are converged to about 5%, except beside narrow peaks and in dips. Those at the Fermi level are averaged over about 0.1 eV, so beside a steep edge they take in its tail.", "The rest of the states lies in shells that aren't named, such as most elements' outer s, or in no orbital, as between the atoms. Most metals' empty p shells aren't projected on, so their neighbours' counts and shares take in part of that weight.", "These states are calculated without spin–orbit coupling, which would split Hf 5d.", "The remaining notes are on the crystal's structure and ground state.", "r²SCAN puts the magnetic metals Cr, Fe and Co too low in energy beside many of their compounds, so one that has been made can seem unstable, most of all where that element is among its competing phases.", "r²SCAN can give a metal moments that are too large, or that the real one lacks, and can choose the wrong order."], "caution": "The crystal's structure or ground state is in some doubt; see the notes after the results.", "structure": {"cell": {"a": 3.922, "c": 15.332}, "sites": [["Hf", "2a", 0, 0, 0], ["Fe", "4e", 0, 0, 0.2456], ["Al", "2b", 0, 0, 0.5], ["Al", "8g", 0, 0.5, 0.1393]], "relaxed_in": "r²SCAN", "starting_structure": "a calculated one from the Alexandria database"}, "values": {"filled_shells": {"Hf 5d": {"electrons_per_atom": 3.6, "centre_eV": -2.68, "lower_mark_eV": -6.2, "upper_mark_eV": -0.7}, "Fe 3d": {"electrons_per_atom": 6.8, "centre_eV": -2.92, "lower_mark_eV": -4.7, "upper_mark_eV": -0.9}, "Al 3p": {"electrons_per_atom": 2.3, "centre_eV": -4.13, "lower_mark_eV": -8.2, "upper_mark_eV": -1.3}}, "states_at_the_fermi_level_per_eV_per_atom": 0.48, "mean_states_per_eV_per_atom_in_ranges_from_the_fermi_level": {"−1.5 to 0 eV": 0.43, "−0.3 to 0 eV": 0.31, "0 to 0.3 eV": 0.72, "0 to 1.5 eV": 0.58}, "shares_at_the_fermi_level_percent": {"Fe 3d": 57, "Al 3p": 18, "Hf 5d": 14, "the rest": 10}, "states_at_the_fermi_level_per_eV_per_atom_of_its_element": {"Hf 5d": 0.56, "Fe 3d": 1.11, "Al 3p": 0.14}}, "ground_state": {"method": "r²SCAN", "program": "our DFT code", "energy_above_hull_meV_per_atom": 70, "magnetic_order": "ferromagnetic", "kind_of_order_is_decided_in_this_method": false}, "notes_on_the_results": {"notes": ["Within 1.5 eV of the Fermi level the density of states, per eV and atom and averaged over about 0.1 eV, is highest (0.83) at +0.35 eV. Within 1.5 eV of the Fermi level it is lowest (0.26) at −0.20 eV.", "The remaining notes are on the crystal's structure and ground state.", "The magnetic order is undecided, since the lowest states are too close to rank with confidence."]}, "run_times": {"this_property": ["Our DFT code, r²SCAN single point with density of states (8 atoms, 9×9×9 k-mesh, 17×17×17 k-mesh for the density of states, spin-polarised): 38 s on 16 vCPUs (AMD EPYC)."]}}